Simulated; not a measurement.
{"formula": "La2Pd3ZnGa4", "space_group": "P-4m2", "property": "Bader charges", "method": {"name": "r²SCAN, with Bader's analysis of the density", "program": "our DFT code", "known_error": "In our tests on over 100 crystals, our DFT code's and VASP's mean charges of an element differed by 0.01 e in the median, and by about 0.3 e at most, in perchlorates, where our DFT code's match a calculation with all the electrons."}, "notes": ["Sites are numbered by element in the order of the structure's list, and are given only where an element's atoms differ by 0.05 e or more.", "A Bader charge is not an oxidation state: in a salt it's usually smaller, and in an alloy it also counts how the atoms share the space.", "Our own script averages the atoms' charges, and gives any maximum of the density on a bond between two like atoms of a non-metal or metalloid to those atoms.", "Electrons between the atoms, as in an electride, count as an atom's unless the density has a maximum there."], "structure": {"cell": {"a": 4.378, "c": 10.252}, "sites": [["La", "2g", 0, 0.5, 0.2496], ["Pd", "1a", 0, 0, 0], ["Pd", "2g", 0, 0.5, 0.626], ["Zn", "1b", 0.5, 0.5, 0], ["Ga", "1c", 0.5, 0.5, 0.5], ["Ga", "1d", 0, 0, 0.5], ["Ga", "2g", 0, 0.5, 0.8697]], "relaxed_in": "r²SCAN", "starting_structure": "a calculated one from the Alexandria database"}, "values": {"mean_charges_e": {"La": 1.59, "Pd": -1.02, "Zn": -0.17, "Ga": 0.02}, "charges_of_unlike_sites_e": {"Pd1": -0.88, "Pd2": -1.09, "Ga1": 0.16, "Ga2": 0.15, "Ga3": -0.12}, "mean_basin_volumes_Å3": {"La": 22.3, "Pd": 22.3, "Zn": 17.0, "Ga": 17.0}}, "ground_state": {"method": "r²SCAN", "program": "our DFT code", "energy_above_hull_meV_per_atom": 21, "magnetic_order": "none"}, "run_times": {"this_property": ["Our DFT code, r²SCAN single point with Bader charges (10 atoms, 432 k-points): 53 s on 4 vCPUs (AMD EPYC)."]}}